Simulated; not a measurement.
{"formula": "SiAs", "space_group": "C2/m", "property": "infrared spectrum", "method": {"name": "r²SCAN+rVV10, from the harmonic vibrations at Γ and the Born charges, with the response to a field in r²SCAN", "program": "dft", "known_error": "In our tests of r²SCAN on 200 measured infrared and Raman lines of 41 crystals, half of the frequencies were within 1.6% and nine in ten within 7%, soft ones worst, but no intensity was compared with a measurement."}, "notes": ["By symmetry, the optical modes are 12Ag + 6Bg, seen in Raman spectra alone; and 5Au + 10Bu, seen in infrared spectra alone.", "The lines are at their harmonic, transverse frequencies. Stability away from Γ wasn't calculated. Intensities are areas, averaged over directions and for a mole of the formula as it's written. A relative one has the largest as 100, and is null where symmetry forbids the line. Brackets give the direction of the field that is absorbed. Only the main shares of the kinetic energy are given. A line with no motion named may still stretch bonds.", "The remaining notes are on the crystal's structure and ground state.", "The gap in r²SCAN+rVV10 is typically 20 to 30% too narrow, by our tests."], "structure": {"cell": {"a": 16.239, "b": 3.67, "c": 9.635, "beta": 107.09}, "sites": [["Si", "4i", 0.0665, 0, 0.0901], ["Si", "4i", 0.2629, 0, 0.7063], ["Si", "4i", 0.368, 0, 0.5854], ["As", "4i", 0.0384, 0, 0.3218], ["As", "4i", 0.3342, 0, 0.3284], ["As", "4i", 0.3496, 0, 0.9523]], "relaxed_in": "r²SCAN+rVV10", "starting_structure": "a calculated one from the Open Quantum Materials Database"}, "values": {"infrared_active_lines": 15, "strongest_line_cm-1": 370, "its_intensity_km_per_mol": 80.8, "total_intensity_km_per_mol": 196, "highest_polar_longitudinal_frequency_cm-1": 509, "lines": [{"frequency_cm-1": 68, "symmetry": "Ag", "relative_intensity": null, "raman_active": true, "kinetic_energy": "As 76%, Si 24%"}, {"frequency_cm-1": 75, "symmetry": "Bu (⊥ b)", "relative_intensity": 0, "raman_active": false, "kinetic_energy": "As 75%, Si 25%"}, {"frequency_cm-1": 76, "symmetry": "Bg", "relative_intensity": null, "raman_active": true, "kinetic_energy": "As 76%, Si 24%"}, {"frequency_cm-1": 93, "symmetry": "Ag", "relative_intensity": null, "raman_active": true, "kinetic_energy": "As 82%, Si 18%"}, {"frequency_cm-1": 99, "symmetry": "Au (∥ b)", "relative_intensity": 0, "raman_active": false, "kinetic_energy": "As 76%, Si 24%"}, {"frequency_cm-1": 100, "symmetry": "Bg", "relative_intensity": null, "raman_active": true, "kinetic_energy": "As 77%, Si 23%"}, {"frequency_cm-1": 113, "symmetry": "Bg", "relative_intensity": null, "raman_active": true, "kinetic_energy": "As 79%, Si 21%"}, {"frequency_cm-1": 115, "symmetry": "Ag", "relative_intensity": null, "raman_active": true, "kinetic_energy": "As 80%, Si 20%"}, {"frequency_cm-1": 120, "symmetry": "Au (∥ b)", "relative_intensity": 0, "raman_active": false, "kinetic_energy": "As 79%, Si 21%"}, {"frequency_cm-1": 132, "symmetry": "Ag", "relative_intensity": null, "raman_active": true, "kinetic_energy": "As 76%, Si 24%"}, {"frequency_cm-1": 155, "symmetry": "Bu (⊥ b)", "relative_intensity": 1, "raman_active": false, "kinetic_energy": "As 92%"}, {"frequency_cm-1": 166, "symmetry": "Ag", "relative_intensity": null, "raman_active": true, "kinetic_energy": "As 95%"}, {"frequency_cm-1": 169, "symmetry": "Bu (⊥ b)", "relative_intensity": 0, "raman_active": false, "kinetic_energy": "As 82%, Si 18%"}, {"frequency_cm-1": 187, "symmetry": "Bu (⊥ b)", "relative_intensity": 0, "raman_active": false, "kinetic_energy": "As 95%"}, {"frequency_cm-1": 192, "symmetry": "Ag", "relative_intensity": null, "raman_active": true, "kinetic_energy": "As 98%"}, {"frequency_cm-1": 272, "symmetry": "Bu (⊥ b)", "relative_intensity": 41, "raman_active": false, "kinetic_energy": "Si 73%, As 27%"}, {"frequency_cm-1": 294, "symmetry": "Ag", "relative_intensity": null, "raman_active": true, "kinetic_energy": "Si 62%, As 38%"}, {"frequency_cm-1": 317, "symmetry": "Bu (⊥ b)", "relative_intensity": 10, "raman_active": false, "kinetic_energy": "Si 69%, As 31%"}, {"frequency_cm-1": 347, "symmetry": "Au (∥ b)", "relative_intensity": 4, "raman_active": false, "kinetic_energy": "Si 76%, As 24%", "motion": "stretches Si–As"}, {"frequency_cm-1": 353, "symmetry": "Bg", "relative_intensity": null, "raman_active": true, "kinetic_energy": "Si 77%, As 23%", "motion": "stretches Si–As"}, {"frequency_cm-1": 360, "symmetry": "Au (∥ b)", "relative_intensity": 24, "raman_active": false, "kinetic_energy": "Si 78%, As 22%", "motion": "stretches Si–As"}, {"frequency_cm-1": 365, "symmetry": "Bg", "relative_intensity": null, "raman_active": true, "kinetic_energy": "Si 78%, As 22%", "motion": "stretches Si–As"}, {"frequency_cm-1": 370, "symmetry": "Au (∥ b)", "relative_intensity": 100, "raman_active": false, "kinetic_energy": "Si 74%, As 26%", "motion": "stretches Si–As"}, {"frequency_cm-1": 372, "symmetry": "Bg", "relative_intensity": null, "raman_active": true, "kinetic_energy": "Si 77%, As 23%", "motion": "stretches Si–As"}, {"frequency_cm-1": 390, "symmetry": "Ag", "relative_intensity": null, "raman_active": true, "kinetic_energy": "Si 84%, As 16%", "motion": "stretches Si–As"}, {"frequency_cm-1": 392, "symmetry": "Bu (⊥ b)", "relative_intensity": 40, "raman_active": false, "kinetic_energy": "Si 81%, As 19%", "motion": "stretches Si–As"}, {"frequency_cm-1": 403, "symmetry": "Bu (⊥ b)", "relative_intensity": 9, "raman_active": false, "kinetic_energy": "Si 79%, As 21%", "motion": "stretches Si–As"}, {"frequency_cm-1": 413, "symmetry": "Ag", "relative_intensity": null, "raman_active": true, "kinetic_energy": "Si 84%, As 16%", "motion": "stretches Si–As"}, {"frequency_cm-1": 422, "symmetry": "Ag", "relative_intensity": null, "raman_active": true, "kinetic_energy": "Si 85%, As 15%", "motion": "stretches Si–As"}, {"frequency_cm-1": 428, "symmetry": "Bu (⊥ b)", "relative_intensity": 5, "raman_active": false, "kinetic_energy": "Si 92%", "motion": "stretches Si–As"}, {"frequency_cm-1": 485, "symmetry": "Ag", "relative_intensity": null, "raman_active": true, "kinetic_energy": "Si 97%", "motion": "stretches Si–Si"}, {"frequency_cm-1": 508, "symmetry": "Bu (⊥ b)", "relative_intensity": 7, "raman_active": false, "kinetic_energy": "Si 96%", "motion": "stretches Si–Si"}, {"frequency_cm-1": 521, "symmetry": "Ag", "relative_intensity": null, "raman_active": true, "kinetic_energy": "Si 96%", "motion": "stretches Si–Si"}]}, "ground_state": {"method": "r²SCAN+rVV10", "program": "dft", "energy_above_hull_meV_per_atom": 0, "magnetic_order": "none"}, "notes_on_the_results": {"notes": ["The Born charges, as means over directions and each element's atoms, are 0.97 for Si and −0.97 for As."]}, "run_times": {"this_property": ["r²SCAN+rVV10 finite-difference Γ-point phonons with their ground state (12 atoms, 96 k-points): 8.1 min on 16 vCPUs (Intel Xeon).", "r²SCAN DFPT permittivity and Born charges with their ground state (12 atoms, 96 k-points, 1,200-point k-mesh for the field's response in a reduced basis): 9.1 min on 16 vCPUs (AMD EPYC).", "Together these used 4.6 vCPU-hours."]}}